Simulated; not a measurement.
{"formula": "MnNiSb", "space_group": "F-43m", "property": "sound speeds, the Debye temperature, and rough estimates of the thermal conductivity", "method": {"name": "Christoffel's equation for sound, starting from the crystal as relaxed in r²SCAN+D3", "program": "dft", "run_in": "r²SCAN+D3", "by_quantity": ["Debye temperature, longitudinal speed of sound, transverse speed of sound: r²SCAN+D3, from the elastic constants"], "in_general": "The elastic constants, from strained cells in the ground state's own method, give the speeds and the Debye temperature. Cahill's model gives the conductivity of a glass, and Slack's formula a rough one for the crystal, with no scattering calculated and the anharmonicity guessed from Poisson's ratio. In our test on 51 measured crystals, with r²SCAN's elastic constants, Slack's was typically off by a factor of 2.6, either way. The ground state's own program gives the stresses. Our own scripts fit the elastic constants to them, and apply the published formulas."}, "values": {"longitudinal_sound_speed_of_a_polycrystal_in_km/s": 4.99, "shear_sound_speed_of_a_polycrystal_in_km/s": 2.74, "Debye_mean_of_the_sound_speeds_in_km/s": 3.05, "highest_sound_speed_in_any_direction_in_km/s": 5.06, "lowest_sound_speed_in_any_direction_in_km/s": 2.61, "acoustic_impedance_of_a_polycrystal_in_MRayl": 38.8, "Debye_temperature_from_the_elastic_constants_in_K": 355, "least_lattice_thermal_conductivity_at_300_K_by_Cahill's_model_in_W/(m_K)": 0.81, "lattice_thermal_conductivity_at_300_K_by_Slack's_formula_in_W/(m_K)": null}, "structure": {"cell": {"a": 5.858}, "sites": [["Mn", "4a", 0, 0, 0], ["Ni", "4c", 0.25, 0.25, 0.25], ["Sb", "4b", 0.5, 0.5, 0.5]], "relaxed_in": "r²SCAN+D3", "starting_structure": "a measured one from the Crystallography Open Database"}, "notes_on_the_results": {"notes": ["Sound, from the elastic constants by the DFT code's r²SCAN+D3: in a polycrystal 4.99 km/s lengthwise and 2.74 in shear, from a bulk modulus of 116 GPa, a shear modulus of 58.4 GPa and a density of 7.78 g/cm³. Its acoustic impedance is 38.8 MRayl.", "The three waves' speeds in km/s are 4.90, 2.83 and 2.83 along a. Over all directions they range from 2.61 to 5.06.", "Debye temperature: 355 K, from a mean speed of 3.05 km/s, which is over the single crystal's directions and weights the slowest waves most.", "Cahill's model gives 0.81 W/(m K) at 300 K for the conductivity that its lattice would have as a glass, which is roughly the least that it could have.", "In r²SCAN+D3 it is a metal, whose electrons carry and scatter heat, so Slack's estimate is left out."]}, "run_times": {"this_calculation": ["r²SCAN+D3 relaxation in a fixed cell for the elastic constants, 3 runs (3 atoms, 18×18×18 k-mesh, spin-polarised): from 12 s (1 step) to 3.8 min (4 steps) on 16 vCPUs, summing to 6.9 min."]}}